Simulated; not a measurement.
{"formula": "EuRu2P2", "space_group": "I4/mmm", "property": "plasma frequency and Fermi velocity", "method": {"name": "r²SCAN", "program": "The DFT code and BoltzTraP2 26.3.1", "known_error": "In our tests on 28 metals, its plasma frequencies missed the measured ones by 13% in the median and were mostly too high, most of all in the magnets Fe and FeSn, at 1.7 and 2.6 times the measured."}, "notes": ["BoltzTraP2 interpolated the bands from 210 irreducible k-points. The sums over the Fermi surface are at 300 K, without spin–orbit coupling. The plasma frequency is Drude's, unscreened. All electrons are taken to have one mean free path λ, which isn't calculated. Correlations that make electrons heavier are left out.", "These are the figures of the magnetic order that is given, and can change much with that order.", "The remaining notes are on the crystal's structure and ground state.", "r²SCAN puts Eu's filled 4f levels too high, which narrows the gap of a compound of divalent Eu or closes it, and its volume can be 5% too small.", "r²SCAN can choose the wrong magnetic order in a metal."], "values": {"plasma_frequency_eV": 3.64, "rms_fermi_velocity_1e5_m_per_s": 4.59, "resistivity_times_mean_free_path_1e-16_ohm_m2": 18.3, "lowest_plasma_frequency_eV": 3.56, "highest_plasma_frequency_eV": 3.81, "resistivity_times_mean_free_path_along_best_axis_1e-16_ohm_m2": 16.8, "resistivity_times_mean_free_path_along_worst_axis_1e-16_ohm_m2": 19.2, "spin_polarisation_of_current_percent": -20}, "structure": {"cell": {"a": 4.024, "c": 10.776}, "sites": [["Eu", "2a", 0, 0, 0], ["Ru", "4d", 0, 0.5, 0.25], ["P", "4e", 0, 0, 0.3556]], "relaxed_in": "r²SCAN", "starting_structure": "a calculated one from the Materials Project"}, "ground_state": {"method": "r²SCAN", "program": "dft", "energy_above_hull_meV_per_atom": 0, "magnetic_order": "ferromagnetic"}, "notes_on_the_results": {"notes": ["The plasma frequency is 3.56 eV in the ab plane and 3.81 along c, with a root mean square of 3.64.", "The resistivity times λ is 19.2 × 10⁻¹⁶ Ω m² in the ab plane and 16.8 along c, with a harmonic mean of 18.3.", "The mean plasma frequency is 2.31 eV for the majority spin and 2.82 eV for the minority spin, which add in squares. In these sums the two spins have 0.28 and 0.14 states per eV and atom, with root-mean-square velocities of 3.57 and 6.14 × 10⁵ m/s. With one relaxation time, the current's spin polarisation is 20%, in favour of the minority spin."]}, "run_times": {"this_property": ["r²SCAN single point with band energies (5 atoms, 972 k-points, bands at 89 k-points, spin-polarised): 13 s on 4 vCPUs (AMD EPYC).", "r²SCAN single point with band energies, 2 runs (5 atoms, 972 k-points, spin-polarised): 7 s (bands at 210 k-points) and 7 s (bands at 320 k-points) on 16 vCPUs (AMD EPYC).", "BoltzTraP2, band interpolation and Boltzmann transport, 2 runs (5 atoms): 18 s (15 bands, 210 irreducible k-points) and 19 s (14 bands, 89 irreducible k-points) on 4 vCPUs (Intel Xeon).", "Together these used 7.1 vCPU-minutes."]}}